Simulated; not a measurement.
{"formula": "RbEuCr2O8", "space_group": "C2/m", "property": "magnetic ordering temperature, exchange couplings and magnons", "method": {"name": "r²SCAN+U (U = 5.4 eV on Eu) linear response, with a classical Monte Carlo", "program": "The DFT code and UppASD 6.0.2", "known_error": "Our tests had too few crystals with such spins to give its error."}, "notes": ["These values belong to the calculated collinear order, which may well not be the real one, and another order would have others.", "The spins are turned slightly, with all the electrons free to relax, and the energy is mapped on E = −Σ J e·e over pairs of unit vectors, so a positive J favours parallel spins.", "The response is on a k-mesh of 108 points, with 132 empty bands and a smearing of 0.05 eV.", "The Curie–Weiss temperature is much rougher than an ordering temperature, and can have the wrong sign where couplings compete.", "With the same couplings, quantum spins S would have mean-field and Curie–Weiss temperatures (S + 1)/S times as large as these classical ones.", "The model leaves out the spins' dipolar energy, which matters where they order at a few kelvin.", "With a U the couplings and magnons may still be too strong. Classical spins order too low, which can hide that in the temperature.", "The remaining notes are on the crystal's structure and ground state.", "r²SCAN puts Eu's filled 4f levels too high, which narrows the gap of a compound of divalent Eu or closes it, and its volume can be 5% too small. It also binds trivalent Eu too weakly, by about 0.6 eV for each Eu atom beyond its usual error, in our test against measurement.", "Beside the open 4f shell of trivalent Ce, Eu or Yb, the gap in r²SCAN usually opens at the 4f levels, and was 4 to 8 times too narrow in our tests on five oxides.", "r²SCAN can choose the wrong magnetic order, or give one to a crystal that really has none."], "caution": "Some of these results are doubtful; see the notes after them.", "structure": {"cell": {"a": 9.041, "b": 5.851, "c": 8.387, "beta": 93.74}, "sites": [["Rb", "2a", 0, 0, 0], ["Eu", "2c", 0, 0, 0.5], ["Cr", "4i", 0.3811, 0, 0.7186], ["O", "4i", 0.2487, 0, 0.5747], ["O", "4i", 0.3146, 0, 0.8905], ["O", "8j", 0.0165, 0.2671, 0.2995]], "relaxed_in": "r²SCAN", "starting_structure": "a guess, made by putting other elements into another crystal's structure, and relaxing or resizing it with learned potentials"}, "values": {"curie_temperature_K": null}, "ground_state": {"method": "r²SCAN", "program": "dft", "energy_above_hull_meV_per_atom": 0, "magnetic_order": "ferromagnetic", "kind_of_order_is_decided_in_this_method": false}, "notes_on_the_results": {"notes": ["None of the figures below is given as a value, since its Eu has the moment of the trivalent ion, whose real orbital moment cancels its spin, so that the real crystal may lack the model's spins on Eu.", "In this calculation it is an insulator. Its spins are Eu 6.00 μB, with what they induce around them.", "The chief couplings in meV, each with the first atom's number of such neighbours: Eu–Eu +0.04 (4 at 5.38 Å).", "All of one atom's couplings add up to: Eu +0.16 meV. The model fades them out between 7 and 14 Å, and each sum is of the faded ones, though the chief couplings are given whole.", "In the model this order is stable against every small turn, so no spiral, canting or other order lies lower.", "In a classical Monte Carlo (UppASD) it orders at 0.29 K, against 0.62 K in mean field. In one direction its order has next to no stiffness, since its layers or chains are hardly coupled or since couplings cancel, and a lone layer or chain of such spins never quite orders. So the Monte Carlo's figure is only an estimate: the temperature at which the order spreads across the finite sample that was simulated, or across one of its layers. Whether and where the real crystal orders would depend on its anisotropy and on quantum fluctuations, which are left out. The Curie–Weiss temperature is +0.62 K for these classical spins.", "Magnons, by UppASD's linear spin-wave theory without anisotropy: their band is 0.10 meV wide, and the long waves' energy doesn't go as the square of their wavevector, so no stiffness is given for them.", "In our tests this response put near neighbours' couplings up to about 4 meV too far in favour of the order that it started from. With couplings as weak as these, that can decide whether the order is stable, and raise its temperature and its magnons' energies and speeds.", "The remaining notes are on the crystal's structure and ground state.", "Its Eu has a moment of about 6 μB, which marks it as trivalent, or nearly so. The real trivalent ion has no moment in its ground state, since its orbital moment, which is left out here, cancels its spin. r²SCAN also puts its one empty majority-spin 4f level at or just above the Fermi level, which closes any real gap or makes it far too narrow.", "The magnetic order is undecided, since the lowest states are too close to rank with confidence."]}, "run_times": {"this_property": ["r²SCAN+U single point (12 atoms, 75 k-points, spin-polarised, light settings): 22 s on 4 vCPUs (Intel Xeon).", "r²SCAN+U single point with exchange couplings (12 atoms, 108 k-points, spin-polarised): 4.6 min on 16 vCPUs (Intel Xeon).", "UppASD, classical Heisenberg Monte Carlo temperature scan with the model's ground state and spin waves (1 spin and 26 couplings per cell, supercells of some thousands of spins): 41 s on 16 vCPUs (AMD EPYC).", "Together these used 86 vCPU-minutes."]}}